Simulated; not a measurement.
{"formula": "NaH3Se2O6", "space_group": "P2_1/c", "property": "band gap under pressure", "method": {"name": "r²SCAN, from cells of slightly less and more volume with the shape and atoms relaxed, at 0 K", "program": "dft", "known_error": "In our tests of r²SCAN on nine mostly stiff crystals without moments, the gap's dE/d ln V was on average 1.0 eV from the measured one and its dE/dP 7 meV per GPa, though a soft crystal's error per GPa can be many times that."}, "notes": ["The remaining notes are on the crystal's structure and ground state.", "The gap in r²SCAN is typically 20 to 30% too narrow, by our tests."], "caution": "Some of these results are doubtful; see the notes after them.", "structure": {"cell": {"a": 4.338, "b": 6.266, "c": 11.144, "beta": 109.01}, "sites": [["Na", "2a", 0, 0, 0], ["H", "2c", 0, 0, 0.5], ["H", "4e", 0.1904, 0.0628, 0.8099], ["Se", "4e", 0.3067, 0.6378, 0.8476], ["O", "4e", 0.0264, 0.1835, 0.7946], ["O", "4e", 0.1108, 0.6485, 0.9588], ["O", "4e", 0.4555, 0.6161, 0.361]], "relaxed_in": "r²SCAN", "starting_structure": "a calculated one from the Materials Project"}, "values": {"gap_slope_with_pressure_meV_per_GPa": -16.3, "gap_slope_with_log_volume_eV": 0.32, "least_direct_gap_slope_with_log_volume_eV": 0.18, "hydrostatic_bulk_modulus_GPa": 20.0}, "ground_state": {"method": "r²SCAN", "program": "dft", "energy_above_hull_meV_per_atom": 28, "band_gap_eV": 4.72, "magnetic_order": "none"}, "notes_on_the_results": {"notes": ["With 2% less and more volume (steps of 0.02 in ln V), and the shape and atoms relaxed, the pressure changes by +0.44 and −0.36 GPa, which is a bulk modulus of 20.0 GPa. Each 1% of volume changes a by −0.02%, b by 0.56% and c by 0.34%, and the angles too.", "The r²SCAN gap changes by −5 meV when squeezed and by +8 meV when stretched, so dE/d ln V is 0.32 eV and dE/dP is −16.3 meV per GPa.", "The least direct gap changes by −1 meV when squeezed and by +6 meV when stretched, so its dE/d ln V is 0.18 eV and its dE/dP is −9.2 meV per GPa. The two sides differ, so that slope is rough.", "A slope of under 1 eV in the volume is within the method's error, so even its sign is unsure.", "The remaining notes are on the crystal's structure and ground state.", "The crystal lies 28 meV per atom above another structure of this formula, one from the Materials Project in space group Pc."]}, "run_times": {"this_property": ["r²SCAN relaxation in a fixed cell, 9 runs (24 atoms, 144 k-points): from 9 s (2 steps) to 52 s (8 steps) on 16 vCPUs, summing to 3.4 min.", "r²SCAN single point with band energies, 3 runs (24 atoms, 36 k-points): from 7 s (bands at 48 k-points) to 9 s (bands at 64 k-points) on 16 vCPUs, summing to 24 s.", "Together these used 61 vCPU-minutes."]}}